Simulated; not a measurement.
{"formula": "Na2Cu2PuSe4", "space_group": "C2/m", "property": "relaxed structure and formation energy", "method": {"name": "r²SCAN", "program": "dft", "known_error": "On compounds of Pa to Cm in our tests, with or without rVV10, it missed over 50 measured formation enthalpies by 0.07 to 0.08 eV per atom and 147 volumes by 2.2% on average."}, "notes": ["A learned potential took the relaxation's first steps, and DFT finished it. No distortion of lower symmetry was looked for, except any that an order of spins or orbitals brings, so the crystal may be unstable against one.", "The values with spin–orbit coupling rest on a further run, with no atom moved and the spins started along c. All the others leave it out. With Pa to Cm we haven't tested the coupling's effect on the formation energy against measurement, and it can differ much between functionals and between programs.", "The hull is built from a list of measured and predicted phases of these elements, in the same method. Most of those were relaxed by a learned potential and then loosely by DFT, which in a few left the potential's cell as it was.", "In our tests the cohesive energies of 22 transition metals missed by 0.4 eV per atom on average, and a compound carries its elements' errors in proportion.", "In our tests the cohesive energies of Th to Cm missed by up to 1 eV per atom.", "The density takes Pu's mass number as 244.", "The states at the Fermi level are averaged over about 0.1 eV.", "A label such as Se1 counts that element's sites, in the structure's order.", "Our list of phases has no other structure of this formula, so none was compared.", "A partly filled 5f shell has several states in r²SCAN, and a calculation can end in one that is up to 0.1 eV per atom above the lowest, with another gap and another ranking of the magnetic orders.", "The moments on plutonium are the spins alone, without the orbital moment, which opposes the spin and is usually as large or larger. The real moments on plutonium, and their order, may be quite different, or they may vanish. With five 5f electrons plutonium's real moment is about 1 μB at most, and with six it is zero, so a larger spin here doesn't mean a larger real moment.", "Plutonium has no stable isotope, so this crystal is radioactive.", "r²SCAN puts the filled 5f levels of plutonium too high and the empty ones too low, which can close a gap.", "r²SCAN can give a metal moments that are too large, or that the real one lacks, and can choose the wrong order."], "values": {"formation_energy_eV_per_atom": -1.117, "energy_above_hull_meV_per_atom": 0, "cohesive_energy_eV_per_atom": 3.7, "band_gap_eV": 0.0, "states_at_fermi_level_per_eV_per_atom": 0.45, "unenhanced_sommerfeld_coefficient_mJ_per_K2_per_mol_of_atoms": 1.06, "density_g_per_cm3": 6.05, "volume_Å3_per_atom": 22.34, "magnetic_order": "antiferromagnetic", "kind_of_order_is_decided_in_this_method": true, "net_moment_μB_per_formula_unit": 0.0, "formation_energy_with_spin_orbit_eV_per_atom": -1.121, "band_gap_with_spin_orbit_eV": 0.0, "states_at_fermi_level_with_spin_orbit_per_eV_per_atom": 0.44, "dimensions_of_bonding": 3, "is_polar": false, "nearest_neighbours_Å": {"Cu–Se": 2.45, "Pu–Se": 2.84, "Na–Se": 3.02}, "neighbours": {"Na": "7 Se at 3.02 to 3.28 Å", "Cu": "4 Se (1 at 2.45, 2 at 2.48 and 1 at 2.52 Å) and 2 Cu at 2.70 Å [CuSe₄ tetrahedron, angles 100 to 115°]", "Pu": "6 Se (4 at 2.84 and 2 at 2.86 Å) [PuSe₆ octahedron]", "Se1": "3 Cu (2 at 2.48 and 1 at 2.52 Å), 1 Pu at 2.86 Å and 3 Na (2 at 3.02 and 1 at 3.28 Å)", "Se2": "1 Cu at 2.45 Å, 2 Pu at 2.84 Å and 4 Na (2 at 3.20 and 2 at 3.23 Å)"}, "shortest_distances_of_other_pairs_Å": {"Na–Cu": 3.36, "Cu–Pu": 3.36, "Na–Na": 3.59, "Na–Pu": 3.92, "Pu–Pu": 3.98}, "lowest_mixture_of_other_formulas": [{"formula": "NaCu2Se2", "space_group": "P-3m1", "share_of_atoms": 0.556, "formation_energy_eV_per_atom": -0.565, "structure_is_from": "Alexandria"}, {"formula": "NaPuSe2", "space_group": "R-3m", "share_of_atoms": 0.444, "formation_energy_eV_per_atom": -1.799, "structure_is_by_analogy": true}], "energy_above_that_mixture_meV_per_atom": -3}, "structure": {"cell": {"a": 14.504, "b": 3.98, "c": 7.535, "beta": 112.41}, "sites": [["Na", "4i", 0.1324, 0, 0.5617], ["Cu", "4i", 0.3135, 0, 0.0021], ["Pu", "2a", 0, 0, 0], ["Se", "4i", 0.211, 0, 0.2071], ["Se", "4i", 0.4819, 0, 0.2533]], "relaxed_in": "r²SCAN", "before_relaxation": {"source": "a calculated one from the Open Quantum Materials Database", "space_group": "C2/m", "cell": {"a": 14.605, "b": 4.015, "c": 7.505, "beta": 112.17}, "sites": [["Na", "4i", 0.1322, 0, 0.5666], ["Cu", "4i", 0.3145, 0, 0.0053], ["Pu", "2a", 0, 0, 0], ["Se", "4i", 0.2091, 0, 0.2066], ["Se", "4i", 0.4835, 0, 0.2528]]}}, "notes_on_the_results": {"notes": ["Through its 7 Se, Na shares faces with 3 Na and 1 Pu, edges with 4 Na, 3 Cu and 1 Pu, and corners with 7 Cu and 6 Pu. Through its 4 Se, Cu shares edges with 3 Na, 2 Cu and 2 Pu, and corners with 7 Na, 2 Cu (Cu–Se–Cu 107°) and 1 Pu. Through its 6 Se, Pu shares faces with 2 Na, edges with 2 Na, 4 Cu and 2 Pu, and corners with 12 Na and 2 Cu.", "The formation energy is relative to bcc Na, fcc Cu, distorted δ-Pu (not its usual form, antiferromagnetic in r²SCAN, unlike the real metal) and trigonal Se."]}, "run_times": {"relaxation_and_ground_state": ["The learned potential PET-OMat, first guess at the structure, which DFT may not use (9 atoms): 9 s on 4 vCPUs (AMD EPYC).", "r²SCAN single point (9 atoms, 48 k-points, spin-polarised): 74 s on 4 vCPUs (Intel Xeon).", "r²SCAN single point, 15 runs (spin-polarised): from 32 s (9 atoms, 240 k-points, light settings) to 2.8 min (18 atoms, 240 k-points) on 16 vCPUs, summing to 18 min.", "r²SCAN single point (36 atoms, 60 k-points, spin-polarised, light settings): 13 min on 32 vCPUs (Intel Xeon).", "r²SCAN relaxation, 2 runs (spin-polarised): 2.6 min (9 atoms, 200 k-points, 7 steps) and 5.9 min (18 atoms, 120 k-points, 8 steps) on 16 vCPUs (AMD EPYC).", "r²SCAN single point with band energies (18 atoms, 240 k-points, bands at 176 k-points, spin-polarised): 3.9 min on 16 vCPUs (AMD EPYC).", "r²SCAN single point with density of states (18 atoms, 48 k-points, 384-point k-mesh for the density of states, spin-polarised): 2.0 min on 16 vCPUs (Intel Xeon).", "r²SCAN+SOC single point with density of states (18 atoms, 48 k-points, 384-point k-mesh for the density of states): 19 min on 16 vCPUs (AMD EPYC).", "Together these used 21 vCPU-hours."]}}